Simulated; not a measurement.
{"formula": "Sc2Ru3Si", "space_group": "P6_3/mmc", "property": "orbital make-up of the electronic states", "method": {"name": "r²SCAN, with Löwdin's projections of the states", "program": "our DFT code", "known_error": "In our tests on 61 crystals, our DFT code and VASP agreed within 0.05 eV on a centre and 1 point on a share nine times in ten, but another choice of orbitals often changes a share by 10 to 60% of itself, and typically moves a centre by 0.1 eV, or by 0.3 for an early metal's d and 0.7 for a metal's p."}, "notes": ["Our DFT code projects the states on free atoms' orbitals, made orthogonal by Löwdin's method, and our own script averages over energy, so counts and shares are approximate.", "A shell's centre is the mean energy of the middle 80% of its filled states, over all its element's atoms, and its marks are the means around their 10% and 90% points. Its count includes its share of the bonds, so a formally empty shell has one too.", "Energies are from the Fermi level, and states are counted down to −12 eV, or −17 for Sc 3d and Si 3p. A shell may have gaps between its marks, so its centre is a mean and needn't be a level. Weight in a distant band can pull a mark far out, and the centre too.", "Densities of states are of both spins, and are converged to about 5%, except beside narrow peaks and in dips. Those at the Fermi level are averaged over about 0.1 eV, so beside a steep edge they take in its tail.", "The rest of the states lies in shells that aren't named, such as most elements' outer s, or in no orbital, as between the atoms. Most metals' empty p shells aren't projected on, so their neighbours' counts and shares take in part of that weight.", "The d shell of Sc is wide enough to take in part of the neighbours' states, so its weight in the filled states and at the Fermi level can be too high.", "The remaining notes are on the crystal's structure and ground state.", "r²SCAN can give a metal moments that are too large, or that the real one lacks, and can choose the wrong order."], "caution": "The crystal's structure or ground state is in some doubt; see the notes after the results.", "structure": {"cell": {"a": 5.287, "c": 7.846}, "sites": [["Sc", "4f", "1/3", "2/3", 0.0641], ["Ru", "6h", 0.8291, 0.6582, 0.25], ["Si", "2a", 0, 0, 0]], "relaxed_in": "r²SCAN", "starting_structure": "a calculated one from the Alexandria database"}, "values": {"filled_shells": {"Sc 3d": {"electrons_per_atom": 1.8, "centre_eV": -1.99, "lower_mark_eV": -4.5, "upper_mark_eV": -0.4}, "Ru 4d": {"electrons_per_atom": 7.4, "centre_eV": -2.66, "lower_mark_eV": -4.7, "upper_mark_eV": -0.7}, "Si 3p": {"electrons_per_atom": 2.8, "centre_eV": -3.99, "lower_mark_eV": -5.6, "upper_mark_eV": -1.0}}, "states_at_the_fermi_level_per_eV_per_atom": 0.65, "mean_states_per_eV_per_atom_in_ranges_from_the_fermi_level": {"−1.5 to 0 eV": 0.89, "−0.3 to 0 eV": 0.71, "0 to 0.3 eV": 0.73, "0 to 1.5 eV": 0.7}, "shares_at_the_fermi_level_percent": {"Ru 4d": 58, "Sc 3d": 24, "Si 3p": 6, "the rest": 12}, "states_at_the_fermi_level_per_eV_per_atom_of_its_element": {"Sc 3d": 0.48, "Ru 4d": 0.75, "Si 3p": 0.25}}, "ground_state": {"method": "r²SCAN", "program": "our DFT code", "energy_above_hull_meV_per_atom": 69, "magnetic_order": "ferromagnetic", "kind_of_order_is_decided_in_this_method": false}, "notes_on_the_results": {"notes": ["Within 1.5 eV of the Fermi level the density of states, per eV and atom and averaged over about 0.1 eV, is highest (1.08) at −0.65 eV. Within 1.5 eV of the Fermi level it is lowest (0.51) at +1.25 eV.", "The remaining notes are on the crystal's structure and ground state.", "The magnetic order is undecided, since the lowest states are too close to rank with confidence.", "The ground state leaves out spin–orbit coupling, which is strong on Ru, and can change or remove the moments, and with them the order and any gap."]}, "run_times": {"this_property": ["Our DFT code, r²SCAN single point with density of states (12 atoms, 320 k-points, 1,764-point k-mesh for the density of states, spin-polarised): 61 s on 16 vCPUs (Intel Xeon)."]}}